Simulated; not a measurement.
{"reaction": "[Te(HPO₄)(OH)₅]⁻ + H₃PO₄ ⇌ [TeO(H₂PO₄)₂(OH)₃]⁻ + H₂O", "what": "Exchange of hydroxide, oxide or water for H₃PO₄, to give Te(VI) with 2 × phosphate, at a net charge of −1", "ligand": {"name": "phosphate", "as_a_neutral_molecule": "H₃PO₄", "SMILES_without_its_movable_protons,_and_with_its_donors_numbered": "[O-:1]P([O-:2])([O-:3])=[O:4]"}, "about": "An equilibrium in water at 25 °C and infinite dilution, of the sort that decides what wet etches, cleans and polishes dissolve and keep in solution. A complex here has one central atom, and is given in its lowest form found, with whatever number of bound waters that has. Ions and ligands are crossed to fill series, so many of these species would really precipitate, polymerise or react further, or form too slowly to be seen, and none of that is considered.", "series": ["Exchange of hydroxide, oxide or water for H₃PO₄, to give M(VI) with 2 × phosphate, at a net charge of −1", "Exchange of hydroxide, oxide or water for L, with a charge of 0, to give Te(VI) with 2 × L, at a net charge of −1", "Exchange of hydroxide, oxide or water for H₃PO₄, to give Te(VI) with n × phosphate, at a net charge of −1", "Exchange of hydroxide, oxide or water for H₃PO₄, to give Te(VI) with 2 × phosphate, at a net charge of q"], "method": {"solvent": "There are two models of the water, both inside a continuum. The fuller one gives each solute 12 explicit outer waters, beyond any that are bound to its centre. The other has no outer waters. The continuum has no hydrogen bonds, and hydrates small or highly charged ions too weakly, so without outer waters a reaction that neutralises charge is often too favourable by many powers of ten.", "structures": "The learned potential OrbMol-v2, with a cheap continuum and corrections from DFT, searched the number of bound waters, the donors, the protons' places, the shape and the conformation. The lowest forms were then relaxed in B3LYP-D4 by PySCF, in C-PCM water with SMD's radii, with def2-SVP on H to F, def2-TZVP on heavier atoms (less the main groups' f functions), and diffuse functions on N, chalcogens and halogens. They were ranked by their free energy in ωB97M-V, the main method, less 8 kJ/mol for each bound water, which is our estimate of its gain from outer waters. The lowest was given outer waters, as were any close second and any likely form with one or two more bound waters, which may last only among outer ones. The lowest of those was then taken, by that method and the potential's vibrations, or by DFT's own where those were in doubt. It's used in every method. The model with no outer waters uses the form from which that cluster was begun, which needn't be its own lowest. Except under its clusters, a species is described below as it is with no outer waters.", "outer_waters": "The learned potential searched about 250 arrangements of the outer waters on that form, and B3LYP-D4 relaxed the whole of the likeliest cluster in which the solute keeps its protons and ligands. Its vibrations are from one-sided differences of DFT's forces, less the potential's estimate of their anharmonic error. A solute X has the chemical potential of X(H₂O)₁₂, less that of (H₂O)₁₂ at a twelfth of the liquid's concentration. One minimum so stands for the liquid's many arrangements. Bound waters may come off as it relaxes, which leaves more than 12 outer ones, and those further ones are subtracted at water's own chemical potential. The solute's conformation isn't searched again among the waters, so it may keep an inner hydrogen bond that they would really open. A free ligand, or an ion with only water's ligands, usually has the mean of two or three independent searches. Any CCSD(T) value with outer waters is ωB97M-V's, plus what CCSD(T) changes in the reaction without them, in which each proton is for this counted as H₃O⁺ less H₂O. There is none if a species has another form among the waters.", "free_energies": "All methods share the terms for nuclear motion: a rigid rotor with B3LYP-D4's unscaled harmonic vibrations, from differences of its forces, with Grimme's free-rotor entropy for modes under about 100 cm⁻¹. Small imaginary wavenumbers, which waters' nearly free turns often give, count as real. The terms include the spin's multiplicity and the symmetry number, which for a complex and its clusters is that of its donors on the nearest ideal polyhedron, halved if it's chiral and its ligand isn't. A linear complex has the whole molecule's, if that is larger. Other forms, conformers and orbital degeneracy aren't counted. Solutes are at 1 mol/L, and water is the pure liquid.", "energies": "Final energies are single points by PySCF, in the def2-TZVPD basis with density fitting, in SMD's continuum of water at 25 °C, with SMD18's radii for Br and I and at least 2 Å for each metal. Elements past Kr have def2's scalar-relativistic core potentials, and there is no other relativity, no spin–orbit coupling and no counterpoise correction. The second continuum is C-PCM, with 1.2 times the van der Waals radii (1.32 Å for H, and at least 2.4 Å for metals) and no surface tensions. The values in a vacuum are on the same structures. There most ions with two or more negative charges don't bind their last electrons, which only the basis holds in.", "water": "With outer waters, a water molecule's chemical potential is the step from (H₂O)₁₂ to (H₂O)₁₃, by the means of about 16 searches of each. Without them, it's that of one molecule in the continuum, at 55.34 mol/L.", "properties": "Charges, spins and Wiberg's bond orders are of ωB97M-V's orbitals in SMD, in intrinsic atomic orbitals that are built on the free atoms' Hartree–Fock orbitals. The frontier levels are that calculation's too, where the lowest empty one is often a diffuse state, and the dipole is about the centre of mass.", "tests": "Of 464 species that were searched again with twice the starts, 13 came out over 14 kJ/mol lower with outer waters, which is 2.5 powers of ten in a constant, and 13 as much higher. The largest fall was 25 kJ/mol. Of 925 searches of outer waters on ions that had several, 1 ended over 25 kJ/mol above their middle one, or the lower of two. Such a stray is left out, but wouldn't be noticed in a complex with a ligand, which nearly always has only one. In 189 reactions with no outer waters, ωB97M-V/def2-QZVPPD was 2.9 kJ/mol from the main method on average (4.2% of their free energies' mean size). In 189 reactions with no outer waters, ωB97M-V by Psi4 was 0.9 kJ/mol from the main method on average (1.3% of their free energies' mean size).", "runs": "The runs below include those on rival forms, whose warnings needn't apply to the forms that are used."}, "results": [{"model": "with 12 outer waters", "equation": "[Te(HPO₄)(OH)₅]⁻ + H₃PO₄ ⇌ [TeO(H₂PO₄)₂(OH)₃]⁻ + H₂O", "known_error": "We found too few measured constants of this sort to check it. As a rough guide, this is the check of our binding constants. Against 553 binding constants that were measured, or follow from measured constants, ωB97M-V's values with 12 outer waters were 2.5 powers of ten off on average (50% of their mean size), with a mean error of +1.8.", "scatter": "Independent searches of one solute's outer waters scatter by about 6 kJ/mol, which here is a standard deviation of about 1.5 in the value.", "log₁₀ K of exchange": {"ωB97M-V": -0.8, "PBE0-D3(BJ)": 0.6, "r²SCAN-D4": -1.2}, "agreement": "The 3 methods differ in sign, and span 1.8. They share the structures and the model of the water, whose errors aren't in that spread."}, {"model": "with no outer waters", "equation": "[Te(HPO₄)(OH)₅]⁻ + H₃PO₄ ⇌ [TeO(H₂PO₄)₂(OH)₃]⁻ + H₂O", "known_error": "We found too few measured constants of this sort to check it. As a rough guide, this is the check of our binding constants. Against 553 binding constants that were measured, or follow from measured constants, ωB97M-V's values with no outer waters were 9.3 powers of ten off on average (185% of their mean size), with a mean error of +9.3.", "log₁₀ K of exchange": {"ωB97M-V": 1.3, "PBE0-D3(BJ)": 2.9, "r²SCAN-D4": 2.2, "LC-ωPBE-D3(BJ)": 2.4}, "agreement": "The 4 methods agree in sign, and span 1.6, or 123% of ωB97M-V's value. They share the structures and the model of the water, whose errors aren't in that spread.", "in_another_continuum": {"ωB97M-V in C-PCM": 2.8}}], "free_energy's_parts_kJ_per_mol": {"ωB97M-V energy in a vacuum": -129.5, "ωB97M-V SMD solvation": 100.9, "B3LYP-D4 nuclear motion, with spin and symmetry": 21.4, "total with no outer waters": -7.1, "ωB97M-V change to the model with outer waters": 11.9, "total with 12 outer waters": 4.7}, "species": [{"species": "[Te(HPO₄)(OH)₅]⁻", "spin": "singlet", "coordination_number": 6, "shape": "octahedral", "opposite_each_other": ["OH and OH", "OH and OH", "OH and phosphoryl O of HPO₄"], "bonds_to_the_centre": [{"donor": "phosphoryl O of HPO₄", "B3LYP-D4_lengths_Å": [1.997], "ωB97M-V_bond_orders": [0.53]}, {"donor": "OH", "B3LYP-D4_lengths_Å": [1.942, 1.96, 1.965, 1.974, 1.989], "ωB97M-V_bond_orders": [0.67, 0.62, 0.61, 0.61, 0.58]}], "ωB97M-V_charges_e": {"Te": 2.82, "HPO₄": -1.46, "OH, on average": -0.47}, "the_ligands'_movable_protons_are_on": {"phosphoryl O": 1}, "most_positive_proton": {"on": "O", "ωB97M-V_charge_e": 0.418, "B3LYP-D4_bond_length_Å": 0.975}, "ωB97M-V_levels_eV": {"highest filled": -10.339, "lowest empty": -0.498}, "ωB97M-V_dipole_D": 18.51, "ωB97M-V_SMD_solvation_energy_kJ_per_mol": -348.8, "B3LYP-D4_zero_point_energy_kJ_per_mol": 251.5, "symmetry_number": 4, "searched": {"relaxations by the learned potential": 660, "constitutions ranked by DFT": 53, "forms that DFT began to relax": 12}, "its_clusters_with_outer_waters": [{"hydrogen_bonds_given_to_the_outer_waters": 3, "hydrogen_bonds_taken_from_them": 8, "ωB97M-V_charge_on_them_e": -0.15, "B3LYP-D4_bonds_to_the_centre_Å": {"phosphoryl O of HPO₄": [2.011], "OH": [1.947, 1.962, 1.962, 1.963, 1.973]}, "ωB97M-V_chemical_potential_less_that_with_no_outer_waters_kJ_per_mol": -8.0}]}, {"species": "H₃PO₄", "spin": "singlet", "the_ligands'_movable_protons_are_on": {"phosphoryl O": 3}, "most_positive_proton": {"on": "O", "ωB97M-V_charge_e": 0.447, "B3LYP-D4_bond_length_Å": 0.974}, "ωB97M-V_most_negative_donor's_charge_e": -1.07, "ωB97M-V_levels_eV": {"highest filled": -11.411, "lowest empty": 0.732}, "ωB97M-V_dipole_D": 5.22, "ωB97M-V_SMD_solvation_energy_kJ_per_mol": -77.8, "B3LYP-D4_zero_point_energy_kJ_per_mol": 125.3, "symmetry_number": 1, "searched": {"relaxations by the learned potential": 176, "constitutions ranked by DFT": 1, "forms that DFT began to relax": 5}, "its_clusters_with_outer_waters": [{"hydrogen_bonds_given_to_the_outer_waters": 3, "hydrogen_bonds_taken_from_them": 3, "ωB97M-V_charge_on_them_e": 0.23, "ωB97M-V_chemical_potential_less_that_with_no_outer_waters_kJ_per_mol": -22.8}, {"hydrogen_bonds_given_to_the_outer_waters": 3, "hydrogen_bonds_taken_from_them": 5, "ωB97M-V_charge_on_them_e": 0.2, "ωB97M-V_chemical_potential_less_that_with_no_outer_waters_kJ_per_mol": -31.6}, {"hydrogen_bonds_given_to_the_outer_waters": 3, "hydrogen_bonds_taken_from_them": 4, "ωB97M-V_charge_on_them_e": 0.23, "ωB97M-V_chemical_potential_less_that_with_no_outer_waters_kJ_per_mol": -32.0}]}, {"species": "[TeO(H₂PO₄)₂(OH)₃]⁻", "spin": "singlet", "coordination_number": 6, "shape": "octahedral", "opposite_each_other": ["O and OH", "OH and phosphoryl O of H₂PO₄", "OH and phosphoryl O of H₂PO₄"], "bonds_to_the_centre": [{"donor": "phosphoryl O of H₂PO₄", "B3LYP-D4_lengths_Å": [2.044, 2.066], "ωB97M-V_bond_orders": [0.45, 0.42]}, {"donor": "O", "B3LYP-D4_lengths_Å": [1.884], "ωB97M-V_bond_orders": [0.82]}, {"donor": "OH", "B3LYP-D4_lengths_Å": [1.946, 1.955, 1.965], "ωB97M-V_bond_orders": [0.66, 0.63, 0.62]}], "ωB97M-V_charges_e": {"Te": 2.81, "H₂PO₄, on average": -0.74, "O": -0.98, "OH, on average": -0.45}, "the_ligands'_movable_protons_are_on": {"phosphoryl O": 4}, "most_positive_proton": {"on": "O", "ωB97M-V_charge_e": 0.447, "B3LYP-D4_bond_length_Å": 0.974}, "ωB97M-V_levels_eV": {"highest filled": -10.885, "lowest empty": -0.703}, "ωB97M-V_dipole_D": 15.25, "ωB97M-V_SMD_solvation_energy_kJ_per_mol": -294.9, "B3LYP-D4_zero_point_energy_kJ_per_mol": 317.4, "symmetry_number": 1, "searched": {"relaxations by the learned potential": 308, "constitutions ranked by DFT": 25, "forms that DFT began to relax": 9}, "other_forms": [{"form": "[Te(HPO₄)(H₂PO₄)(OH)₄]⁻", "spin": "singlet", "shape": "octahedral", "donors": {"phosphoryl O of HPO₄": 1, "phosphoryl O of H₂PO₄": 1, "OH": 4}, "the_ligands'_movable_protons_are_on": {"phosphoryl O": 3}, "free_energy_above_it_with_no_outer_waters_kJ_per_mol": {"ωB97M-V": 3.3, "PBE0-D3(BJ)": 6.1, "r²SCAN-D4": 3.7, "LC-ωPBE-D3(BJ)": 3.8}}], "B3LYP-D4_harmonic_wavenumbers_cm⁻¹": "45 50 80 112 141 152 169 176 188 198 214 226 232 242 248 265 281 292 302 323 336 343 388 395 407 460 467 510 520 539 540 576 591 597 667 779 799 853 876 884 895 930 941 945 1017 1030 1045 1089 1186 1191 1251 1276 1338 2741 2826 3007 3722 3724 3727 3728", "B3LYP-D4_atoms_Å": "Te 0.000 0.000 0.000; O -1.517 -1.172 0.772; P -1.527 -2.703 1.100; O -2.985 -3.228 0.804; O -1.198 -2.999 2.518; O -0.593 -3.404 0.049; O 0.636 0.235 1.929; P 1.534 -0.625 2.899; O 2.384 0.206 3.776; O 2.358 -1.606 1.983; O 0.557 -1.495 3.779; O 1.115 -1.495 -0.263; O -0.868 -0.109 -1.759; O -1.191 1.486 0.397; O 1.253 1.396 -0.549; H -3.302 -3.101 -0.109; H 0.189 -2.792 -0.186; H 1.963 -1.677 1.045; H -0.104 -2.075 3.286; H -0.480 -0.854 -2.254; H -2.016 1.145 0.791; H 2.111 0.986 -0.763", "its_clusters_with_outer_waters": [{"hydrogen_bonds_given_to_the_outer_waters": 4, "hydrogen_bonds_taken_from_them": 7, "ωB97M-V_charge_on_them_e": 0.05, "B3LYP-D4_bonds_to_the_centre_Å": {"phosphoryl O of H₂PO₄": [2.06, 2.071], "O": [1.903], "OH": [1.929, 1.932, 1.953]}, "ωB97M-V_chemical_potential_less_that_with_no_outer_waters_kJ_per_mol": -34.0}], "the_first_cluster's_B3LYP-D4_atoms_Å": "Te 0.000 0.000 0.000; O -1.117 -1.408 1.006; P -0.747 -2.765 1.689; O -1.990 -3.696 1.566; O -0.387 -2.598 3.131; O 0.398 -3.411 0.822; O 0.542 0.744 1.855; P 1.592 0.328 2.936; O 2.272 1.496 3.559; O 2.610 -0.638 2.223; O 0.844 -0.492 4.047; O 1.490 -1.183 0.047; O -0.695 -0.702 -1.684; O -1.567 1.102 0.223; O 0.850 1.523 -0.829; H -2.320 -3.933 0.601; H 0.971 -2.675 0.425; H 2.253 -0.939 1.294; H 0.351 -1.310 3.707; H 0.051 -0.901 -2.332; H -2.424 0.559 0.286; H 1.846 1.560 -0.665; O -3.878 -0.143 0.258; H -3.767 -0.743 -0.514; H -4.002 -0.751 1.025; O 3.416 -0.806 -1.751; H 2.734 -1.008 -1.054; H 4.068 -1.522 -1.699; O -3.143 -1.824 -1.835; H -2.238 -1.422 -1.864; H -3.507 -1.737 -2.729; O -4.257 -1.979 2.321; H -4.049 -1.617 3.196; H -3.567 -2.652 2.165; O 2.189 1.871 6.303; H 2.207 1.726 5.330; H 1.826 1.047 6.661; O -2.858 -4.251 -0.727; H -2.971 -3.387 -1.210; H -2.210 -4.757 -1.243; O 3.460 1.718 -0.596; H 3.722 0.826 -0.911; H 3.819 1.844 0.319; O 1.241 -1.117 -3.458; H 2.099 -1.050 -2.976; H 1.229 -2.011 -3.831; O 4.343 2.323 1.912; H 5.134 1.839 2.194; H 3.641 2.056 2.551; O 1.561 -4.227 4.343; H 2.381 -3.753 4.080; H 0.845 -3.707 3.921; O 3.842 -2.779 3.568; H 3.446 -2.022 3.086; H 4.361 -3.252 2.900; O 4.081 3.741 -2.375; H 3.905 3.015 -1.731; H 5.043 3.855 -2.359"}], "run_times": ["a search by a learned potential (OrbMol-v2, with a cheap continuum), with single points by B3LYP-D4 in C-PCM water in PySCF (20 atoms): 225 s on 16 vCPUs (AMD EPYC).", "relaxation of the likeliest forms by B3LYP-D4 in C-PCM water, in PySCF, 2 runs (17 to 20 atoms): 177 to 695 s each on 8 vCPUs (AMD EPYC).", "a search by a learned potential (OrbMol-v2, with a cheap continuum), with single points and forces by B3LYP-D4 in C-PCM water in PySCF, 3 runs (17 to 22 atoms): 273 to 830 s each on 16 vCPUs (AMD EPYC, Intel Xeon).", "a search by a learned potential (OrbMol-v2, with a cheap continuum), with single points by B3LYP-D4 in C-PCM water in PySCF, 2 runs (3 to 8 atoms): 18 to 64 s each on 8 vCPUs (AMD EPYC).", "relaxation of the likeliest forms by B3LYP-D4 in C-PCM water, in PySCF, 2 runs (3 to 8 atoms): 17 to 136 s each on 4 vCPUs (AMD EPYC).", "vibrations by B3LYP-D4 in C-PCM water, in PySCF, 2 runs (3 to 8 atoms): 5 to 113 s each on 4 vCPUs (AMD EPYC).", "def2-TZVPD single points in PySCF, in four functionals in SMD water, and in ωB97M-V also in C-PCM and a vacuum, 9 runs (3 to 17 atoms): 11 to 636 s each on 4 vCPUs (AMD EPYC, Intel Xeon).", "vibrations by B3LYP-D4 in C-PCM water, in PySCF, 3 runs (17 to 22 atoms): 286 to 1,048 s each on 16 vCPUs (AMD EPYC).", "a search of outer waters by a learned potential (OrbMol-v2, with a cheap continuum), 6 runs (44 to 58 atoms): 612 to 1,521 s each on 32 vCPUs (AMD EPYC, Intel Xeon).", "relaxation with outer waters by B3LYP-D4 in C-PCM water, in PySCF, 4 runs (44 to 53 atoms): 554 to 1,371 s each on 16 vCPUs (AMD EPYC, Intel Xeon).", "vibrations with outer waters by B3LYP-D4 in C-PCM water, in PySCF, 10 runs (44 to 58 atoms): 1,275 to 3,234 s each on 32 vCPUs (AMD EPYC, Intel Xeon).", "def2-TZVPD single points in PySCF, in three functionals in SMD water, 2 runs (53 to 58 atoms): 814 to 1,273 s each on 32 vCPUs (AMD EPYC).", "def2-TZVPD single points in PySCF, in three functionals in SMD water, 3 runs (44 atoms): 518 to 603 s each on 16 vCPUs (Intel Xeon).", "relaxation of the likeliest forms by B3LYP-D4 in C-PCM water, in PySCF (22 atoms): 1,329 s on 16 vCPUs (AMD EPYC).", "def2-TZVPD single points in PySCF, in four functionals in SMD water, and in ωB97M-V also in C-PCM and a vacuum, 4 runs (22 atoms): 659 to 930 s each on 8 vCPUs (AMD EPYC, Intel Xeon).", "relaxation with outer waters by B3LYP-D4 in C-PCM water, in PySCF, 2 runs (58 atoms): 1,259 to 5,195 s each on 32 vCPUs (AMD EPYC)."]}